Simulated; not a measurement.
{"formula": "AuBrCl", "space_group": "P2_1/c", "property": "relaxed structure and formation energy", "method": {"name": "r²SCAN+rVV10", "program": "dft", "known_error": "On layered crystals in our tests, it missed measured formation enthalpies by 0.08 eV per atom and volumes by 1.9% on average. Its competing phases and elements may have used any of our builds. Put on one zero, their energies agreed within 0.13 meV per atom in nine of ten, but about one magnetic run in fifty ended in another state."}, "notes": ["The values with spin–orbit coupling rest on a further run, with no atom moved. All the others leave it out.", "The hull is built from a list of measured and predicted phases of these elements, in the same method. Most of those were relaxed by a learned potential and then loosely by DFT, which in a few left the potential's cell as it was.", "In our tests the cohesive energies of 22 transition metals missed by 0.4 eV per atom on average, and a compound carries its elements' errors in proportion.", "The formation energy is relative to fcc Au, solid Br₂ and Cl₂ molecules.", "Our list of phases has no other structure of this formula, so none was compared."], "caution": "Some of these results are doubtful; see the notes after them.", "structure": {"cell": {"a": 3.837, "b": 13.601, "c": 6.639, "beta": 118.39}, "sites": [["Au", "4e", -0.0584, 0.1305, 0.4069], ["Br", "4e", 0.008, 0.0343, 0.7547], ["Cl", "4e", -0.1125, 0.2151, 0.0746]], "relaxed_in": "r²SCAN+rVV10", "before_relaxation": {"source": "a calculated one from the Alexandria database", "space_group": "P2_1/c", "cell": {"a": 4.755, "b": 13.434, "c": 6.729, "beta": 118.54}, "sites": [["Au", "4e", 0.1233, 0.1316, 0.471], ["Br", "4e", 0.0026, 0.0317, 0.7518], ["Cl", "4e", 0.2397, 0.2161, 0.1975]]}}, "values": {"formation_energy_eV_per_atom": -0.249, "energy_above_hull_meV_per_atom": 38, "cohesive_energy_eV_per_atom": 2.45, "band_gap_eV": 0.0, "states_at_fermi_level_per_eV_per_atom": 0.27, "unenhanced_sommerfeld_coefficient_mJ_per_K2_per_mol_of_atoms": 0.64, "density_g_per_cm3": 6.81, "volume_Å3_per_atom": 25.4, "magnetic_order": "none", "formation_energy_with_spin_orbit_eV_per_atom": -0.244, "band_gap_with_spin_orbit_eV": 0.0, "states_at_fermi_level_with_spin_orbit_per_eV_per_atom": 0.25, "dimensions_of_bonding": 2, "is_polar": false, "nearest_neighbours_Å": {"Au–Cl": 2.41, "Au–Br": 2.53}, "neighbours": {"Au": "2 Cl at 2.41 and 2.43 Å and 2 Br at 2.53 and 2.56 Å [AuCl₂Br₂ square]", "Br": "2 Au at 2.53 and 2.56 Å (94° apart)", "Cl": "2 Au at 2.41 and 2.43 Å (147° apart)"}, "shortest_distances_of_other_pairs_Å": {"Au–Au": 3.71}, "lowest_mixture_of_other_formulas": [{"formula": "AuCl2", "space_group": "P-1", "share_of_atoms": 0.5, "formation_energy_eV_per_atom": -0.421, "structure_is_from": "the Materials Project"}, {"formula": "AuBr3", "space_group": "P2_1/c", "share_of_atoms": 0.444, "formation_energy_eV_per_atom": -0.172, "structure_is_from": "the Materials Project"}, {"formula": "Au", "share_of_atoms": 0.056}], "energy_above_that_mixture_meV_per_atom": 38}, "notes_on_the_results": {"notes": ["DFT reaches this structure both by itself and after a learned potential has taken the relaxation's first steps. No distortion of lower symmetry was looked for, except any that an order of spins or orbitals brings, so the crystal may be unstable against one.", "The states at the Fermi level are averaged over about 0.1 eV. Its bands overlap so little that this average may be what gives it most of them, so they and the Sommerfeld coefficient are only rough.", "The crystal's relaxation moved far from the starting structure.", "Through its 2 Br and 2 Cl, Au shares an edge with 1 Au, and corners with 2 Au (Au–Cl–Au 147°).", "The strongest bonds, judged by their lengths, form layers, and the shortest contact between those is Br–Br at 3.75 Å.", "No lower state came from starting with parallel or opposed spins.", "It has no gap, as the valence and conduction bands overlap, by at least 0.12 eV.", "With spin–orbit coupling it has no gap, as the valence and conduction bands overlap by at least 0.04 eV. Without it there is none, as they overlap by at least 0.12 eV. The two overlaps come from different k-points, so a change in them needn't all be the coupling's.", "In our runs, under 1% of the halogen-rich crystals that began from a measured structure were metals without moments. So the real crystal may distort, split its valences or take moments, and have a gap, though HSE06 seldom opened one in such a metal's own structure."]}, "run_times": {"relaxation_and_ground_state": ["The learned potential PET-MAD, first guess at the structure, which DFT may not use (12 atoms): 9 s on 4 vCPUs (AMD EPYC).", "r²SCAN+rVV10 single point, 4 runs (12 atoms): from 11 s (72 k-points, light settings) to 22 s (30 k-points, spin-polarised) on 4 vCPUs (Intel Xeon), summing to 66 s.", "r²SCAN+rVV10 single point, 8 runs: from 10 s (12 atoms, 72 k-points, spin-polarised, light settings) to 28 s (24 atoms, 40 k-points, spin-polarised, light settings) on 16 vCPUs (Intel Xeon), summing to 2.1 min.", "r²SCAN+rVV10 relaxation, 5 runs (12 atoms): from 13 s (56 k-points, 3 steps) to 39 s (108 k-points, 11 steps) on 16 vCPUs (Intel Xeon), summing to 2.1 min.", "r²SCAN+rVV10 single point with band energies, 3 runs (12 atoms, 160 k-points): from 15 s (bands at 97 k-points) to 23 s (bands at 245 k-points) on 16 vCPUs (Intel Xeon), summing to 57 s.", "r²SCAN+rVV10 single point with density of states (12 atoms, 72 k-points, 576-point k-mesh for the density of states): 22 s on 16 vCPUs (Intel Xeon).", "r²SCAN+rVV10+SOC single point with density of states (12 atoms, 72 k-points, 576-point k-mesh for the density of states): 4.5 min on 16 vCPUs (Intel Xeon).", "r²SCAN+rVV10+SOC single point with band energies (12 atoms, 72 k-points, bands at 17 k-points): 17 s on 16 vCPUs (Intel Xeon).", "Together these used 2.8 vCPU-hours."]}}